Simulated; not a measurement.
{"formula": "NdCrO3", "space_group": "Pnma", "property": "dielectric response", "method": {"name": "r²SCAN+U (U = 1 eV on Cr) finite displacements for the vibrations and the Born charges, by forces and Berry phases, and HSE06 perturbation theory for the electronic permittivity, at 0 K, in its magnetic order", "program": "our DFT code", "known_error": "In our tests of this method on magnetic insulators in which HSE06 gave a value, most of them with a U, the electronic permittivity was typically 5% from the measured one (12 crystals, whose mean errors reached 10%), and the static one typically 7% (15, many measured at room temperature, whose mean errors reached 21%), but no tested crystal had 4f in the core."}, "notes": ["The indices and the reflectance, at normal incidence, hold well below the gap and above the vibrations, and the polarisability is by Clausius and Mossotti's relation. A single permittivity is a mean over directions, and the single index and the reflectance follow from the mean electronic permittivity. The principal indices are listed lowest first, and the birefringence is their spread.", "Tensors have x along a and y in the plane of a and b, and a Born tensor is that of the atom at its site's listed position, with a row for each direction of the field. An element's sites are numbered in the structure's order.", "The listed frequencies are harmonic, at Γ and transverse, with each degenerate set given once. Stability away from Γ wasn't calculated.", "The remaining notes are on the crystal's structure and ground state.", "Nd is calculated as trivalent, with its 4f electrons held in the core, so their moment and levels are left out. Its PAW file is pslibrary's, regenerated with an added f projector that was set by agreement with VASP.", "In our tests on oxides, the gap in r²SCAN with a U missed measured ones by 0.5 eV on average, and was about as often too wide as too narrow.", "r²SCAN+U can choose the wrong magnetic order, or give one to a crystal that really has none."], "caution": "Some of these results are doubtful; see the notes after them.", "structure": {"cell": {"a": 5.517, "b": 7.714, "c": 5.428}, "sites": [["Nd", "4c", 0.0456, 0.25, 0.4895], ["Cr", "4a", 0, 0, 0], ["O", "4c", 0.4816, 0.25, 0.5805], ["O", "8d", 0.2113, 0.543, 0.7105]], "relaxed_in": "r²SCAN+U (U = 1 eV on Cr)", "starting_structure": "a measured one from the Crystallography Open Database"}, "values": {"static_permittivity": 17.2, "electronic_permittivity": 4.82, "ionic_permittivity": 12.4, "refractive_index": 2.2, "principal_refractive_indices": [2.183, 2.199, 2.204], "birefringence": 0.022, "reflectance_below_the_gap": 0.14, "electronic_polarisability_Å3_per_formula_unit": 7.72, "static_permittivity_tensor": [[17.1, 0, 0], [0, 16.6, 0], [0, 0, 17.8]], "electronic_permittivity_tensor": [[4.84, 0, 0], [0, 4.76, 0], [0, 0, 4.86]], "born_charges_e": [{"site": "Nd", "mean": 4.13, "tensor": [[4.13, 0, 0.13], [0, 3.96, 0], [0.27, 0, 4.3]]}, {"site": "Cr", "mean": 3.46, "tensor": [[3.47, -0.09, 0], [-0.07, 3.48, -0.05], [0.17, 0.2, 3.44]]}, {"site": "O1", "mean": -2.53, "tensor": [[-1.95, 0, -0.24], [0, -3.38, 0], [-0.25, 0, -2.27]]}, {"site": "O2", "mean": -2.53, "tensor": [[-2.82, 0.11, 0.66], [0.12, -2.03, -0.05], [0.64, -0.11, -2.73]]}], "infrared_active_frequencies_cm-1": [132, 135, 185, 185, 193, 204, 279, 302, 316, 334, 351, 358, 370, 373, 384, 406, 421, 436, 458, 462, 536, 541, 543, 555, 563], "permittivity_that_each_adds": [0.23, 0.04, 2.07, 2.18, 1.75, 0.0, 0.03, 0.04, 0.06, 0.35, 0.0, 0.58, 0.0, 0.12, 1.33, 0.15, 0.78, 1.08, 0.1, 0.0, 0.0, 0.32, 0.26, 0.52, 0.34], "other_optical_frequencies_cm-1": [95, 99, 110, 145, 146, 157, 172, 196, 202, 229, 239, 261, 300, 312, 327, 345, 368, 372, 379, 409, 443, 450, 458, 509, 543, 551, 571, 574, 576, 676, 702, 721], "highest_polar_longitudinal_frequency_cm-1": 711}, "ground_state": {"method": "r²SCAN+U", "program": "our DFT code", "energy_above_hull_meV_per_atom": 0, "magnetic_order_without_4f_moments": "antiferromagnetic"}, "notes_on_the_results": {"notes": ["Perturbation theory here doesn't take r²SCAN with spin, so the electronic permittivity is HSE06's, on the same structure. The field's k-mesh was a little too coarse. So HSE06's response is corrected by half of the change that PBEsol+U shows from that mesh to a converged one, since HSE06's electronic permittivity changed by about that share in our tests. Uncorrected, the mean electronic permittivity is 4.79.", "Of the 12.4 that the ions add to the mean permittivity, 2.18 comes from the vibration at 185 cm⁻¹ (kinetic energy 39% Nd, 31% Cr and 30% O), 2.07 from that at 185 cm⁻¹ (39% Nd, 31% O and 30% Cr) and 1.75 from that at 193 cm⁻¹ (42% Nd, 34% Cr and 24% O). The lowest vibration that adds 0.1 or more is at 132 cm⁻¹ (86% Nd), and adds 0.23. The polar vibrations' mean frequency, weighted by what each adds and taken over inverse squares, is 236 cm⁻¹.", "The lowest optical vibration's kinetic energy is 92% Nd, and the highest one's 100% O.", "The structure's symmetry forbids piezoelectricity.", "For comparison, the crystal was relaxed again and calculated wholly in PBEsol, with a U of 2.8 eV on Cr. Its volume there is 1.3% smaller. Its gap on the k-mesh is then 2.61 eV. That gives a mean electronic permittivity of 5.75 and a static one of 17.9, with the lowest vibration at 94 cm⁻¹. That relaxation, and any run in PBEsol with phonons or Berry phases, count in this record's times, but not in its values."]}, "run_times": {"this_property": ["Our DFT code, r²SCAN+U finite-difference Γ-point phonons with their ground state (20 atoms, 36 k-points, spin-polarised): 7.1 min on 16 vCPUs (AMD EPYC).", "Our DFT code, r²SCAN+U single point with Berry-phase polarisation, 18 runs (20 atoms, 60 k-points, spin-polarised): 13 to 35 s each on 16 vCPUs, summing to 6.8 min.", "Our DFT code, HSE06 single point (20 atoms, 18 k-points, spin-polarised): 93 s on 16 vCPUs (AMD EPYC).", "Our DFT code, HSE06 DFPT permittivity and Born charges with their ground state (20 atoms, 18 k-points, spin-polarised): 17 min on 16 vCPUs (AMD EPYC).", "Our DFT code, PBEsol+U single point (20 atoms, 36 k-points, spin-polarised): 18 s on 4 vCPUs (AMD EPYC).", "Our DFT code, PBEsol+U single point, 2 runs (20 atoms, spin-polarised): 16 s (180 k-points) and 27 s (200 k-points) on 16 vCPUs (AMD EPYC).", "Our DFT code, PBEsol+U single point with band energies, 4 runs (20 atoms, spin-polarised): from 21 s (180 k-points, bands at 51 k-points) to 29 s (200 k-points, bands at 101 k-points) on 16 vCPUs (AMD EPYC), summing to 1.7 min.", "Our DFT code, PBEsol+U DFPT permittivity and Born charges with their ground state, 2 runs (20 atoms, spin-polarised): 61 s (18 k-points) and 4.3 min (72 k-points, 288-point k-mesh for the field's response in a reduced basis) on 16 vCPUs (AMD EPYC).", "Our DFT code, PBEsol+U relaxation (20 atoms, 36 k-points, spin-polarised, 6 steps): 34 s on 16 vCPUs (AMD EPYC).", "Our DFT code, PBEsol+U DFPT Γ-point phonons, permittivity and Born charges with their ground state (20 atoms, 72 k-points, 288-point k-mesh for the field's response in a reduced basis, spin-polarised): 21 min on 16 vCPUs (AMD EPYC).", "Together these used 16 vCPU-hours."]}}